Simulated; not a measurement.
{"formula": "La2NiZn3", "space_group": "Pmm2", "property": "phonon-limited electrical resistivity", "method": {"name": "An attempt at harmonic phonons and their coupling to the electrons by linear response in r²SCAN, without spin–orbit coupling", "program": "dft", "known_error": "In our tests, several metals that have been made had an imaginary phonon in PBEsol, and of the 48 that didn't, three had one in r²SCAN."}, "structure": {"cell": {"a": 3.857, "b": 4.459, "c": 7.636}, "sites": [["La", "1a", 0, 0, 0], ["La", "1b", 0, 0.5, 0.46], ["Ni", "1c", 0.5, 0, 0.3047], ["Zn", "1c", 0.5, 0, 0.6379], ["Zn", "1d", 0.5, 0.5, 0.1437], ["Zn", "1d", 0.5, 0.5, 0.805]], "relaxed_in": "r²SCAN", "starting_structure": "a calculated one from the Alexandria database"}, "values": {"resistivity_300K_microohm_cm": null}, "ground_state": {"method": "r²SCAN", "program": "dft", "energy_above_hull_meV_per_atom": 34, "magnetic_order": "none"}, "notes_on_the_results": {"notes": ["No value is given. In r²SCAN it has an imaginary harmonic phonon, of 4.5i meV at q = (0.5, 0.33, 0.5) in the reciprocal axes of the cell that is given. The crystal may distort, or be held by its atoms' own motion, or the functional may be wrong. A mode this small can also come from too few k-points. In that phonon, Zn has 85% of the atoms' mean square displacement and La 15%. That displacement is 85% along a. Of the mean square motion between Zn and its nearest neighbours (Zn and Ni), nearly all is across the bonds. There were 2 runs, in which the phonons' mesh, the k-points and the Fermi surface's mesh stood for supercells of the following widths. At 12, 35 and 93 Å, some phonons came out imaginary between the calculated wavevectors. At 13, 27 and 107 Å, a calculated phonon was imaginary, at 4.5i meV."]}, "run_times": {"this_property": ["r²SCAN single point, 2 runs (6 atoms): 15 s (90 k-points) and 36 s (700 k-points) on 4 vCPUs (Intel Xeon).", "r²SCAN relaxation (6 atoms, 280 k-points, 5 steps): 35 s on 4 vCPUs (Intel Xeon).", "r²SCAN DFPT electron–phonon coupling with its ground state, Boltzmann resistivity and Eliashberg equations, completed despite an imaginary phonon (6 atoms, 324 k-points, 12-point q-mesh, 6,144-point fine k- and q-mesh): 63 min on 60 vCPUs (Intel Xeon).", "r²SCAN DFPT electron–phonon coupling with its ground state, Boltzmann resistivity and Eliashberg equations, stopped early after an imaginary phonon (6 atoms, 144 k-points, 18-point q-mesh): 4.1 min on 60 vCPUs (Intel Xeon).", "Together these used 67 vCPU-hours."]}}